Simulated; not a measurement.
{"formula": "SeBr2Cl3F6", "space_group": "C2/m", "property": "plasma frequency and Fermi velocity", "method": {"name": "r²SCAN+rVV10", "program": "The DFT code and BoltzTraP2 26.3.1", "known_error": "In our tests on 28 metals, its plasma frequencies missed the measured ones by 13% in the median and were mostly too high, most of all in the magnets Fe and FeSn, at 1.7 and 2.6 times the measured."}, "notes": ["BoltzTraP2 interpolated the bands from 592 irreducible k-points. The sums over the Fermi surface are at 300 K, without spin–orbit coupling. The plasma frequency is Drude's, unscreened. All electrons are taken to have one mean free path λ, which isn't calculated. Correlations that make electrons heavier are left out."], "caution": "Some of these results are doubtful; see the notes after them.", "structure": {"cell": {"a": 16.441, "b": 7.586, "c": 4.597, "beta": 111.11}, "sites": [["Se", "2a", 0, 0, 0], ["Br", "4i", 0.3465, 0, 0.4942], ["Cl", "2d", 0, 0.5, 0.5], ["Cl", "4f", 0.25, 0.25, 0.5], ["F", "4i", 0.0678, 0, 0.3804], ["F", "8j", 0.0624, 0.1588, 0.9226]], "relaxed_in": "r²SCAN+rVV10", "starting_structure": "a calculated one from the Alexandria database"}, "values": {"plasma_frequency_eV": 2.99, "rms_fermi_velocity_1e5_m_per_s": 8.65, "resistivity_times_mean_free_path_1e-16_ohm_m2": 49.2, "lowest_plasma_frequency_eV": 0.06, "highest_plasma_frequency_eV": 4.58, "resistivity_times_mean_free_path_along_best_axis_1e-16_ohm_m2": 23.2, "resistivity_times_mean_free_path_along_worst_axis_1e-16_ohm_m2": null}, "ground_state": {"method": "r²SCAN+rVV10", "program": "dft", "energy_above_hull_meV_per_atom": 106, "magnetic_order": "none"}, "notes_on_the_results": {"notes": ["The plasma frequency is 4.58 eV along a, 2.43 along b and 0.06 normal to the ab plane, with a root mean square of 2.99. On their own k-mesh, these sums have 0.10 states per eV and atom at the Fermi level.", "The resistivity times λ is 23.2 × 10⁻¹⁶ Ω m² along a, 55.9 along b and over 100000 normal to the ab plane, with a harmonic mean of 49.2. A product of over 999 isn't given as a value, since it is only rough, and the k-mesh's noise can make it far too low.", "A plasma frequency under 0.2 eV may be mostly the k-mesh's noise.", "The remaining notes are on the crystal's structure and ground state.", "In our runs, under 1% of the halogen-rich crystals that began from a measured structure were metals without moments. So the real crystal may distort, split its valences or take moments, and have a gap, though HSE06 seldom opened one in such a metal's own structure."]}, "run_times": {"this_property": ["r²SCAN+rVV10 single point with band energies, 5 runs (12 atoms, 168 k-points): from 6 s (bands at 88 k-points) to 10 s (bands at 320 k-points) on 16 vCPUs (AMD EPYC), summing to 42 s.", "BoltzTraP2, band interpolation and Boltzmann transport, 3 runs (12 atoms, 1 band): from 2 s (88 irreducible k-points) to 3 s (592 irreducible k-points) on 4 vCPUs (AMD EPYC), summing to 8 s.", "Together these used 12 vCPU-minutes."]}}